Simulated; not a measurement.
{"formula": "La4ZnIn3", "space_group": "P4/mmm", "property": "surface energy and work function", "of": {"face": "(0 0 1)", "terminations": ["In, with La at 2.11 Å, In at 4.24 Å, La at 6.32 Å and Zn at 8.09 Å beneath it as cut", "La, with In at 2.14 Å, La at 4.21 Å and Zn at 5.99 Å beneath it as cut"]}, "method": {"name": "r²SCAN on a slab", "program": "dft", "known_error": "In our r²SCAN tests, work functions were 0.2 eV too low on average and up to 0.7 (37 faces of 16 crystals), and five elements' mean surface energies within 21% of measurement; compounds' are untested."}, "notes": ["The surface stress is rough: in our test on one face of a metal, it went from 0.8 to 1.9 N/m with the mesh and the thickness.", "The cut breaks 27.1 La–In (3.44 Å) bonds per nm², for the two new faces together.", "The slab's two sides differ, so its energy and stress are their means, and any pair of numbers is in the order of the terminations.", "The slab is bare and stoichiometric. A learned potential (PET-OMat) chose its cut and starting positions, from which r²SCAN relaxed it, with its middle held. A reconstruction may have been missed, and no other thickness was tried."], "structure": {"cell": {"a": 3.839, "c": 16.189}, "sites": [["La", "2g", 0, 0, 0.1095], ["La", "2g", 0, 0, 0.3698], ["Zn", "1c", 0.5, 0.5, 0], ["In", "1d", 0.5, 0.5, 0.5], ["In", "2h", 0.5, 0.5, 0.2378]], "relaxed_in": "r²SCAN", "starting_structure": "a calculated one from the Alexandria database", "slab": {"atoms": 8, "thickness_A": 16.2, "surface_cell": {"a": 3.84, "b": 3.84, "gamma": 90.0}}}, "values": {"mean_surface_energy_J_per_m2": 1.14, "work_function_eV": [3.96, 2.99], "mean_tensile_surface_stress_averaged_over_directions_N_per_m": 0.5, "outer_atoms_move_out_from_slab_middle_A": [{"In": -0.2}, {"La": -0.12}]}, "ground_state": {"method": "r²SCAN", "program": "dft", "energy_above_hull_meV_per_atom": 18, "magnetic_order": "none"}, "notes_on_the_results": {"notes": ["Another cut of this face gives 1.09 J/m², as the mean of its two sides."]}, "run_times": {"this_property": ["The learned potential PET-OMat, first guess at the structure, which DFT may not use (8 atoms): 8 s on 4 vCPUs (AMD EPYC).", "The learned potential PET-OMat, screening and relaxations of candidate slabs, 3 runs (at most 112 atoms): from 32 s (1 face) to 5.5 min (15 faces) on 16 vCPUs (AMD EPYC), summing to 6.8 min.", "r²SCAN relaxation in a fixed cell, 6 runs (cell with vacuum): from 13 s (8 atoms, 100 k-points, 4 steps) to 1.8 min (24 atoms, 30 k-points, 5 steps) on 16 vCPUs (Intel Xeon), summing to 5.5 min.", "r²SCAN single point, 6 runs: from 10 s (8 atoms, 1,125 k-points) to 2.2 min (24 atoms, 60 k-points, cell with vacuum) on 16 vCPUs (Intel Xeon), summing to 7.2 min.", "r²SCAN single point, 3 runs (8 atoms): from 41 s (225 k-points, cell with vacuum) to 1.7 min (960 k-points) on 4 vCPUs (Intel Xeon), summing to 3.1 min.", "Together these used 5.4 vCPU-hours.", "These runs were for 6 cuts of its faces together."]}}